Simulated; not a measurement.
{"material": "amorphous SiO₂/largely crystalline HfO₂ with an oxide layer of 50% Dy and 50% Li", "family": "dipole layers between amorphous silica and largely crystalline hafnia", "design": {"dopant": "Li", "codopant": "Dy", "share": 50}, "added_cations_1e14_per_cm2": {"Dy": 3.63, "Li": 3.63}, "method": "Learned potentials made this structure. NEP89 quenched the two films, and PET-MAD relaxed them, and then, with every mass set to 25 u, melted the middle of the stack at 5000 K, held it at 3200 K for 4.5 ps, cooled it to 1400 K in 9 ps and then to 100 K, and relaxed it. r²SCAN in our DFT code at 500 eV (PAW, Γ point, dipole correction) then relaxed it for up to 12 steps, towards 0.12 eV/Å. Atoms tagged 0 stayed where the potentials put them, and those tagged 2 moved as one body. The undoped stacks' and crystalline oxides' values were calculated beforehand in our DFT code, with the same PAW files. A threshold shift is the vacuum step of a blank, which is the same stack with a layer of HfO₂, less this stack's. The learned potential is poor for open 4f shells, so it melted Y in place of Dy, and only the DFT relaxation tells the two apart. There Dy is trivalent, with its 4f electrons held in the core, so their levels are left out of the gap.", "check_against_measurements": "This method missed its check: for six elements, differences between mean shifts were 0.32 V off, where 0.25 was allowed and predicting no change gives 0.44. That supports a large change's direction, and not its size. The other quantities are unchecked. Measured with Dy alone, in other stacks: about −0.25 V from a 1 nm cap, of which an unknown share reached the interface (Van Elshocht et al., Journal of Vacuum Science and Technology B 27, 209, 2009). No measured shift was compared for Li.", "limits": "There is no silicon channel, gate metal or fixed charge, and the layer was put at the interface by hand. The potentials have no explicit long-range electrostatics. PET-MAD's energies favour large dipoles more than r²SCAN's do, so it probably exaggerates differences between layers. The slab's free faces can set its gap. The melt's height is fixed by an assumed volume for each oxide, which the added thickness mostly repeats.", "note": "This is one small glass. Its step scatters from glass to glass by 0.6 to 1.2 V, depending on the layer, so only the mean of many is a prediction. A state's shares are as our DFT code divides it among the atoms, and another division would give other shares.", "caution": "Some of these results are doubtful; see the notes after them.", "zero_of_the_shifts": "The blank only adds HfO₂ to HfO₂, which should shift nothing, yet its vacuum step lies 0.26 ± 0.05 V from that of the stack with no layer, for an unknown cause. So the zero of these shifts is unsure by about that much, and those from the blank were mostly more negative than the measured ones.", "threshold_shift_of_all_cells_V": {"mean": -0.614, "standard_error": 0.071, "cells": 128, "mean_from_the_stack_with_no_layer": -0.349}, "r2SCAN": {"vacuum_step_hafnia_less_silica_eV": -1.656, "slab_gap_eV": 4.146, "highest_filled_state_shares": {"Si": 0.03, "O": 0.95, "Hf": 0.0, "Dy": 0.01, "Li": 0.0}, "lowest_empty_state_shares": {"Si": 0.0, "O": 0.39, "Hf": 0.61, "Dy": 0.0, "Li": 0.0}, "threshold_shift_V": 0.695, "largest_force_left_eV_per_angstrom": 0.083, "dopants": {"Dy": {"effective_coordination_number": 4.9, "oxygen_bond_angstrom": 2.245, "share_of_its_oxygens_on_Si": 0.63, "share_of_its_oxygens_on_Hf": 0.47}, "Li": {"effective_coordination_number": 3.31, "oxygen_bond_angstrom": 1.981, "share_of_its_oxygens_on_Si": 0.47, "share_of_its_oxygens_on_Hf": 0.67}}, "Si_O_Si_bridges": 40, "oxygens_on_one_Si": 16, "O_O_bonds": 0}, "structure_from_the_learned_potentials": {"cell_angstrom": [10.5, 10.5, 28.0], "elements": "Si O Si O O Si Si O Si O O O O Si O Si O O O O Si O Si O O Si Si Si O O O O Si O O Si O O O Si O O O Si O Si O O O O O O O Si Si O O O O O O O Si Si Si O Si O O Si O O Hf Hf Hf Hf Hf O O O Hf Hf O Hf Hf O O O O O O Hf O O O O O O Hf Hf O Hf O O O O O O Hf O O O Hf O Hf O Hf Hf O O O O O Hf O Hf O O O O O Hf Hf O Hf Hf O O O O O O O O Dy Li O Li O Dy O Dy O O Li O Li O Dy O", "tags": "1111001010010000000001011110000101010010101000101011001100011111111100112221222221112211211212121111121211121212221211212212121212211221211121221111111111111111", "positions_angstrom": [[7.15, 4.764, 9.032], [5.306, 1.614, 13.217], [3.02, 1.11, 10.676], [3.051, 0.746, 14.412], [0.617, 8.298, 5.668], [5.634, 7.336, 8.349], [7.727, 5.947, 13.264], [6.863, 6.361, 8.799], [0.724, 2.618, 12.127], [8.092, 10.269, 7.745], [0.619, 5.64, 5.804], [4.757, 7.777, 9.68], [3.835, 1.949, 5.178], [0.667, 4.243, 6.634], [4.625, 6.351, 7.523], [8.202, 0.136, 6.15], [4.425, 3.103, 7.42], [7.179, 9.641, 5.338], [0.771, 4.534, 8.233], [8.822, 2.155, 8.379], [4.677, 1.736, 8.258], [6.034, 4.054, 9.908], [8.435, 2.931, 7.012], [2.104, 8.48, 9.798], [7.367, 7.518, 13.536], [2.698, 4.344, 13.41], [4.263, 0.383, 13.371], [1.352, 7.004, 6.264], [7.817, 1.752, 6.027], [5.42, 7.312, 5.177], [9.778, 3.491, 6.312], [2.717, 5.974, 9.687], [3.579, 0.453, 5.821], [0.955, 6.589, 16.704], [2.006, 3.444, 6.202], [3.234, 7.416, 10.266], [9.753, 10.49, 5.67], [1.272, 7.04, 7.898], [3.319, 7.439, 11.868], [5.799, 8.831, 5.743], [4.867, 9.451, 14.011], [2.869, 7.014, 5.716], [3.644, 0.148, 11.836], [7.788, 0.97, 8.793], [6.238, 1.427, 8.582], [0.658, 9.84, 6.166], [8.549, 4.694, 9.863], [2.009, 0.063, 5.611], [0.164, 6.173, 10.221], [0.725, 9.852, 7.775], [8.13, 0.671, 10.333], [2.042, 2.173, 11.338], [3.978, 0.544, 7.399], [3.627, 3.347, 6.024], [1.019, 7.928, 15.781], [2.209, 0.44, 9.491], [5.976, 8.555, 7.336], [4.214, 4.76, 5.425], [7.401, 4.099, 7.535], [2.608, 4.337, 16.563], [2.48, 8.374, 15.195], [4.174, 1.911, 9.845], [9.642, 5.13, 10.938], [1.236, 5.888, 9.034], [9.382, 0.172, 11.276], [3.35, 4.408, 11.964], [1.194, 9.718, 9.312], [8.786, 9.7, 12.348], [4.566, 9.791, 5.26], [4.319, 6.324, 5.92], [0.017, 3.877, 11.432], [1.847, 5.586, 14.008], [6.756, 4.426, 21.292], [9.343, 2.672, 22.39], [4.093, 9.675, 22.383], [4.298, 8.474, 16.071], [9.345, 9.672, 22.388], [8.196, 0.926, 22.816], [5.347, 6.173, 20.807], [2.625, 6.174, 21.002], [1.509, 4.425, 21.294], [0.163, 6.35, 18.637], [1.378, 2.102, 16.818], [2.523, 3.15, 18.177], [9.342, 6.171, 22.389], [5.387, 4.428, 22.766], [9.466, 5.134, 17.557], [6.44, 5.783, 16.938], [0.136, 7.927, 22.756], [10.45, 0.412, 15.143], [6.387, 0.851, 19.13], [1.509, 7.926, 21.286], [9.357, 3.234, 15.552], [8.195, 4.425, 22.818], [0.768, 9.205, 16.797], [0.136, 4.421, 22.764], [10.156, 1.408, 12.073], [1.442, 0.786, 19.188], [1.822, 0.39, 15.884], [4.514, 4.94, 16.077], [4.165, 6.992, 17.463], [6.758, 7.92, 21.288], [8.002, 5.327, 14.743], [2.622, 2.677, 21.006], [9.157, 0.07, 18.014], [1.404, 3.183, 13.552], [3.267, 9.96, 17.192], [0.098, 2.667, 20.808], [5.951, 2.784, 18.425], [7.877, 6.171, 20.996], [6.598, 7.813, 19.174], [5.343, 2.683, 20.807], [6.759, 0.925, 21.288], [2.622, 9.676, 20.995], [0.372, 9.646, 18.74], [5.385, 0.927, 22.755], [9.132, 1.395, 16.337], [4.609, 10.346, 18.728], [8.196, 7.918, 22.816], [4.38, 4.321, 18.294], [7.872, 2.677, 21.001], [2.946, 7.929, 22.813], [5.711, 9.476, 17.325], [4.093, 2.677, 22.392], [1.426, 7.928, 19.204], [1.507, 0.925, 21.288], [4.102, 1.745, 18.347], [2.946, 0.924, 22.814], [8.006, 2.628, 17.754], [0.095, 9.676, 20.802], [5.387, 7.926, 22.759], [7.757, 9.018, 17.931], [7.936, 4.364, 16.569], [2.945, 4.428, 22.823], [4.094, 6.176, 22.392], [5.522, 6.144, 18.698], [5.345, 9.671, 20.8], [6.76, 4.477, 19.211], [7.703, 0.61, 15.39], [1.361, 4.498, 19.124], [0.102, 6.17, 20.809], [9.392, 7.964, 18.675], [0.136, 0.92, 22.762], [7.869, 9.672, 21.006], [5.18, 7.43, 12.957], [6.243, 1.75, 14.901], [5.925, 3.333, 16.375], [7.009, 6.908, 15.497], [4.011, 4.046, 14.363], [0.648, 4.558, 15.57], [0.038, 7.87, 14.526], [5.265, 3.534, 11.818], [6.339, 5.358, 12.627], [7.951, 8.286, 16.224], [9.177, 2.75, 19.372], [4.88, 6.766, 14.993], [1.606, 7.247, 13.143], [10.435, 9.909, 10.289], [8.791, 9.25, 14.376], [8.996, 5.792, 12.267]]}, "structure_after_r2SCAN": {"cell_angstrom": [10.5, 10.5, 28.0], "elements": "Si O Si O O Si Si O Si O O O O Si O Si O O O O Si O Si O O Si Si Si O O O O Si O O Si O O O Si O O O Si O Si O O O O O O O Si Si O O O O O O O Si Si Si O Si O O Si O O Hf Hf Hf Hf Hf O O O Hf Hf O Hf Hf O O O O O O Hf O O O O O O Hf Hf O Hf O O O O O O Hf O O O Hf O Hf O Hf Hf O O O O O Hf O Hf O O O O O Hf Hf O Hf Hf O O O O O O O O Dy Li O Li O Dy O Dy O O Li O Li O Dy O", "tags": "1111001010010000000001011110000101010010101000101011001100011111111100112221222221112211211212121111121211121212221211212212121212211221211121221111111111111111", "positions_angstrom": [[7.139, 4.761, 9.021], [5.251, 1.624, 13.103], [3.037, 1.07, 10.643], [2.975, 0.742, 14.224], [0.617, 8.298, 5.668], [5.634, 7.336, 8.349], [7.71, 5.939, 13.134], [6.863, 6.361, 8.799], [0.717, 2.6, 12.069], [8.092, 10.269, 7.745], [0.619, 5.64, 5.804], [4.765, 7.784, 9.686], [3.835, 1.949, 5.178], [0.667, 4.243, 6.634], [4.625, 6.351, 7.523], [8.202, 0.136, 6.15], [4.425, 3.103, 7.42], [7.179, 9.641, 5.338], [0.771, 4.534, 8.233], [8.822, 2.155, 8.379], [4.677, 1.736, 8.258], [6.015, 4.05, 9.879], [8.435, 2.931, 7.012], [2.12, 8.526, 9.774], [7.406, 7.521, 13.385], [2.624, 4.405, 13.263], [4.238, 0.375, 13.251], [1.352, 7.004, 6.264], [7.817, 1.752, 6.027], [5.42, 7.312, 5.177], [9.778, 3.491, 6.312], [2.725, 6.0, 9.653], [3.579, 0.453, 5.821], [0.89, 6.612, 16.56], [2.006, 3.444, 6.202], [3.222, 7.439, 10.238], [9.753, 10.49, 5.67], [1.272, 7.04, 7.898], [3.296, 7.451, 11.838], [5.799, 8.831, 5.743], [4.854, 9.47, 13.92], [2.869, 7.014, 5.716], [3.707, 0.035, 11.711], [7.788, 0.97, 8.793], [6.238, 1.427, 8.582], [0.658, 9.84, 6.166], [8.551, 4.678, 9.816], [2.009, 0.063, 5.611], [0.158, 6.187, 10.196], [0.725, 9.852, 7.775], [8.101, 0.688, 10.333], [2.09, 2.036, 11.472], [3.978, 0.544, 7.399], [3.627, 3.347, 6.024], [0.948, 7.941, 15.625], [2.174, 0.502, 9.447], [5.976, 8.555, 7.336], [4.214, 4.76, 5.425], [7.401, 4.099, 7.535], [2.505, 4.328, 16.333], [2.396, 8.366, 14.993], [4.162, 1.927, 9.836], [9.671, 5.084, 10.866], [1.24, 5.887, 9.023], [9.363, 0.183, 11.243], [3.214, 4.414, 11.794], [1.19, 9.751, 9.301], [8.758, 9.673, 12.266], [4.566, 9.791, 5.26], [4.319, 6.324, 5.92], [0.096, 3.82, 11.236], [1.821, 5.654, 13.893], [6.606, 4.454, 21.091], [9.194, 2.701, 22.19], [3.943, 9.704, 22.182], [4.223, 8.498, 15.85], [9.196, 9.701, 22.187], [8.047, 0.955, 22.615], [5.197, 6.202, 20.607], [2.476, 6.203, 20.802], [1.36, 4.454, 21.094], [0.046, 6.386, 18.455], [1.245, 2.121, 16.637], [2.406, 3.189, 17.97], [9.193, 6.2, 22.189], [5.237, 4.457, 22.566], [9.363, 5.173, 17.38], [6.322, 5.805, 16.756], [-0.013, 7.956, 22.556], [10.358, 0.416, 14.968], [6.246, 0.864, 18.932], [1.36, 7.955, 21.086], [9.255, 3.27, 15.391], [8.046, 4.454, 22.618], [0.69, 9.232, 16.613], [-0.014, 4.45, 22.564], [10.108, 1.427, 12.046], [1.341, 0.798, 18.994], [1.726, 0.432, 15.693], [4.415, 4.995, 15.883], [4.05, 6.974, 17.219], [6.609, 7.949, 21.088], [7.91, 5.337, 14.625], [2.473, 2.706, 20.806], [9.055, 0.104, 17.826], [1.311, 3.267, 13.485], [3.153, 9.983, 16.978], [-0.052, 2.696, 20.608], [5.82, 2.801, 18.224], [7.727, 6.2, 20.796], [6.464, 7.836, 18.984], [5.194, 2.712, 20.606], [6.61, 0.954, 21.088], [2.473, 9.705, 20.794], [0.249, 9.672, 18.545], [5.236, 0.956, 22.555], [9.057, 1.432, 16.159], [4.448, 10.38, 18.523], [8.047, 7.947, 22.615], [4.25, 4.346, 18.104], [7.722, 2.706, 20.801], [2.796, 7.958, 22.613], [5.571, 9.494, 17.161], [3.944, 2.706, 22.192], [1.308, 7.96, 19.016], [1.357, 0.954, 21.088], [3.973, 1.775, 18.107], [2.796, 0.952, 22.613], [7.893, 2.639, 17.584], [-0.055, 9.705, 20.602], [5.237, 7.954, 22.559], [7.622, 9.079, 17.776], [7.83, 4.379, 16.426], [2.796, 4.457, 22.623], [3.945, 6.205, 22.192], [5.39, 6.169, 18.492], [5.196, 9.7, 20.599], [6.628, 4.503, 19.011], [7.622, 0.638, 15.237], [1.239, 4.532, 18.924], [-0.048, 6.199, 20.609], [9.27, 8.005, 18.493], [-0.013, 0.949, 22.562], [7.719, 9.701, 20.806], [5.241, 7.502, 12.758], [6.174, 1.793, 14.775], [5.814, 3.363, 16.197], [6.923, 6.917, 15.33], [3.983, 4.098, 14.148], [0.528, 4.635, 15.385], [-0.057, 7.845, 14.398], [5.16, 3.577, 11.762], [6.307, 5.409, 12.478], [7.804, 8.31, 16.094], [9.035, 2.763, 19.179], [4.846, 6.814, 14.774], [1.744, 7.372, 13.109], [10.433, 9.938, 10.272], [8.736, 9.252, 14.286], [9.024, 5.657, 12.235]]}, "notes_on_the_results": {"known_limit": "Where our DFT code holds a lanthanide's 4f shell in the core, it uses pslibrary's PAW files with an added f projector. That projector was set by agreement with VASP, so a repeat in VASP isn't wholly independent. "}, "run_times": ["melt and quench of 2 cells with the learned potential PET-MAD, 64 runs (160 atoms): 2,082 to 7,195 s each on 4 vCPUs (AMD EPYC, Intel Xeon).", "r²SCAN relaxation in our DFT code, 128 runs (160 atoms): 103 to 866 s each on 16 vCPUs (AMD EPYC, Intel Xeon).", "HSE06 single point in our DFT code, 4 runs (160 atoms): 633 to 886 s each on 16 vCPUs (AMD EPYC, Intel Xeon)."]}